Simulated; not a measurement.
{"formula": "K3ScCr2S6", "space_group": "C2/m", "property": "effective masses", "method": {"name": "r²SCAN without spin–orbit coupling or phonons, as the bare bands' conductivity masses, averaged over each edge's carriers at 300 K", "program": "The DFT code and BoltzTraP2 26.3.1", "known_error": "We have no test on magnets or on bands as narrow as its holes', whose masses depend strongly on the functional, and whose real carriers often hop as small polarons."}, "notes": ["A carrier's mass is the harmonic mean over directions.", "The distance to the next band is the least at one k-point, among the states within 0.1 eV of the edge.", "A density-of-states mass is that of one band with both spins which would hold as many carriers.", "The moments are held in their order, which a real crystal may have lost at 300 K. Another order, even of nearly the same energy, can halve or double a heavy mass.", "Coordinates of k are in the reciprocal axes of the conventional cell.", "The remaining notes are on the crystal's structure and ground state.", "r²SCAN can choose the wrong magnetic order, or give one to a crystal that really has none."], "caution": "Some of these results are doubtful; see the notes after them.", "structure": {"cell": {"a": 6.406, "b": 11.095, "c": 7.492, "beta": 106.6}, "sites": [["K", "2a", 0, 0, 0], ["K", "4g", 0, 0.337, 0], ["Sc", "2d", 0, 0.5, 0.5], ["Cr", "4h", 0, 0.1668, 0.5], ["S", "4i", 0.2135, 0, 0.6832], ["S", "8j", 0.2354, 0.3261, 0.6843]], "relaxed_in": "r²SCAN", "starting_structure": "a calculated one from the Alexandria database"}, "values": {"electron_mass_mₑ": 2.5, "electron_masses_by_direction_mₑ": {"at 14° from a": 1.8, "along b": 2.6, "at 14° from the normal to the ab plane": 4.4}, "electron_density_of_states_mass_mₑ": 3.6, "effective_density_of_conduction_states_at_300_K_per_cm3": 1.7e+20, "conduction_bottom_at": "near k = (0.25, 1, 0.25)", "distance_to_the_next_conduction_band_of_its_spin_eV": 0.03, "distance_to_the_conduction_bottom_of_the_other_spin_eV": 0.15, "hole_mass_mₑ": 4.0, "hole_masses_by_direction_mₑ": {"at 15° from a": 2.8, "along b": 3.7, "at 15° from the normal to the ab plane": 8.3}, "hole_density_of_states_mass_mₑ": 5.3, "effective_density_of_valence_states_at_300_K_per_cm3": 3e+20, "valence_top_at": "zone-boundary point k = (0, 1, 0)", "distance_to_the_next_valence_band_of_its_spin_eV": 0.0, "distance_to_the_valence_top_of_the_other_spin_eV": 0.12}, "ground_state": {"method": "r²SCAN", "program": "dft", "energy_above_hull_meV_per_atom": 19, "magnetic_order": "ferromagnetic", "kind_of_order_is_decided_in_this_method": false}, "notes_on_the_results": {"notes": ["HSE06 puts the valence top at Γ, so the holes' masses may differ from these.", "The remaining notes are on the crystal's structure and ground state.", "The magnetic order is undecided, since the lowest states are too close to rank with confidence.", "The gap depends on the order: in r²SCAN and on the same k-points, another state, with opposed spins and no net moment, has a gap that is 0.09 eV wider.", "Without a U, the gap in r²SCAN of a compound with moments on an open d shell can be several times too narrow."]}, "run_times": {"this_property": ["r²SCAN single point with band energies, 7 runs (12 atoms, 192 k-points, spin-polarised): from 10 s (bands at 63 k-points) to 60 s (bands at 320 k-points) on 16 vCPUs, summing to 3.1 min.", "BoltzTraP2, band interpolation and Boltzmann transport (12 atoms, 12 bands, 737 irreducible k-points): 29 s on 4 vCPUs (Intel Xeon).", "Together these used 52 vCPU-minutes."]}}